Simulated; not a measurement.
{"formula": "SrPd2InGa", "space_group": "P4/nmm", "property": "relaxed structure and formation energy", "method": {"name": "r²SCAN", "program": "dft", "known_error": "On alloys and other crystals with few anions or none in our tests, it missed measured formation enthalpies by 0.05 eV per atom and volumes by 1.5% on average."}, "notes": ["A learned potential took the relaxation's first steps, and DFT finished it. No distortion of lower symmetry was looked for, except any that an order of spins or orbitals brings, so the crystal may be unstable against one.", "The hull is built from a list of measured and predicted phases of these elements, in the same method. Most of those were relaxed by a learned potential and then loosely by DFT, which in a few left the potential's cell as it was.", "In our tests the cohesive energies of 22 transition metals missed by 0.4 eV per atom on average, and a compound carries its elements' errors in proportion.", "The states at the Fermi level are averaged over about 0.1 eV.", "A label such as Pd1 counts that element's sites, in the structure's order.", "Our list of phases has no other structure of this formula, so none was compared."], "values": {"formation_energy_eV_per_atom": -0.746, "energy_above_hull_meV_per_atom": 20, "cohesive_energy_eV_per_atom": 3.79, "band_gap_eV": 0.0, "states_at_fermi_level_per_eV_per_atom": 0.48, "unenhanced_sommerfeld_coefficient_mJ_per_K2_per_mol_of_atoms": 1.14, "density_g_per_cm3": 7.51, "volume_Å3_per_atom": 21.45, "magnetic_order": "none", "dimensions_of_bonding": 3, "is_polar": false, "nearest_neighbours_Å": {"Pd–Ga": 2.51, "Pd–In": 2.77, "Sr–Pd": 3.34}, "neighbours": {"Sr": "8 Pd (4 at 3.34 and 4 at 3.41 Å), 4 Ga at 3.43 Å and 4 In at 3.61 Å", "Pd1": "4 Ga at 2.54 Å, 4 Pd at 3.18 Å and 4 Sr at 3.34 Å", "Pd2": "1 Ga at 2.51 Å, 4 In at 2.77 Å and 4 Sr at 3.41 Å", "In": "4 Pd at 2.77 Å, 4 In at 3.18 Å and 4 Sr at 3.61 Å [distorted cuboctahedron]", "Ga": "5 Pd (1 at 2.51 and 4 at 2.54 Å) and 4 Sr at 3.43 Å"}, "shortest_distances_of_other_pairs_Å": {"Ga–Ga": 3.96}, "lowest_mixture_of_other_formulas": [{"formula": "SrPd3Ga2", "space_group": "P6/mmm", "share_of_atoms": 0.6, "formation_energy_eV_per_atom": -0.812, "structure_is_from": "OQMD"}, {"formula": "SrPdIn2", "space_group": "Cmcm", "share_of_atoms": 0.4, "formation_energy_eV_per_atom": -0.697, "structure_is_from": "the Materials Project"}], "energy_above_that_mixture_meV_per_atom": 20}, "structure": {"origin_choice": 2, "cell": {"a": 4.501, "c": 10.588}, "sites": [["Sr", "2c", 0.25, 0.25, 0.233], ["Pd", "2a", 0.75, 0.25, 0], ["Pd", "2c", 0.25, 0.25, 0.652], ["In", "2b", 0.75, 0.25, 0.5], ["Ga", "2c", 0.25, 0.25, 0.8891]], "relaxed_in": "r²SCAN", "before_relaxation": {"source": "a calculated one from the Open Quantum Materials Database", "space_group": "P4/nmm", "origin_choice": 2, "cell": {"a": 4.57, "c": 10.584}, "sites": [["Sr", "2c", 0.25, 0.25, 0.2323], ["Pd", "2a", 0.75, 0.25, 0], ["Pd", "2c", 0.25, 0.25, 0.6513], ["In", "2b", 0.75, 0.25, 0.5], ["Ga", "2c", 0.25, 0.25, 0.8899]]}}, "notes_on_the_results": {"notes": ["The formation energy is relative to fcc Sr (ferromagnetic in r²SCAN, unlike the real metal; the moments lower it by about 8 meV per atom), fcc Pd (ferromagnetic in r²SCAN, unlike the real metal; the moments lower it by about 10 meV per atom), tetragonal In and α-Ga.", "No lower state came from starting with parallel spins."]}, "run_times": {"relaxation_and_ground_state": ["The learned potential PET-MAD, first guess at the structure, which DFT may not use (10 atoms): 15 s on 4 vCPUs (AMD EPYC).", "r²SCAN single point, 5 runs (10 atoms): from 7 s (144 k-points, light settings) to 62 s (144 k-points, spin-polarised, light settings) on 4 vCPUs (AMD EPYC), summing to 1.9 min.", "r²SCAN relaxation (10 atoms, 196 k-points, 7 steps): 17 s on 16 vCPUs (AMD EPYC).", "r²SCAN single point with band energies (10 atoms, 216 k-points, bands at 121 k-points): 10 s on 16 vCPUs (AMD EPYC).", "Together these used 16 vCPU-minutes."]}}